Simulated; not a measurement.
{"formula": "Sr3Pd8Pt", "space_group": "R-3m", "property": "electric field gradients and quadrupole couplings", "method": {"name": "r²SCAN", "program": "our DFT code", "known_error": "These runs use's own PAW data, which differ from the ground state's."}, "notes": ["The gradients are for atoms at rest. Vzz is the tensor's principal value of largest size. A coupling is the size of eQVzz/h, for the isotope's tabulated quadrupole moment Q (Stone, IAEA, INDC(NDS)-0833, 2021). A site's number counts its element's sites in the structure's order.", "Spin–orbit coupling is left out, which can move the gradients at and beside Pt. In our tests it moved some heavy elements' by next to nothing, and Bi's in Bi₂Se₃ by over half.", "We haven't compared a gradient at Pt with measurement, so the known error doesn't cover it."], "caution": "Some of these results are doubtful; see the notes after them.", "structure": {"cell": {"a": 5.466, "c": 26.858}, "sites": [["Sr", "3a", 0, 0, 0], ["Sr", "6c", 0, 0, 0.1402], ["Pd", "6c", 0, 0, 0.3322], ["Pd", "18h", 0.1663, 0.8337, 0.2499], ["Pt", "3b", 0, 0, 0.5]], "relaxed_in": "r²SCAN", "starting_structure": "a calculated one from the Open Quantum Materials Database"}, "values": {"sites": {"Sr1": {"Vzz_1e21_V_per_m2": 6.69, "asymmetry": 0.0, "isotope": "87Sr", "quadrupole_coupling_size_MHz": 49.4, "highest_NQR_line_MHz": 8.23}, "Sr2": {"Vzz_1e21_V_per_m2": 1.21, "asymmetry": 0.0, "isotope": "87Sr", "quadrupole_coupling_size_MHz": 8.94, "highest_NQR_line_MHz": 1.49}, "Pd1": {"Vzz_1e21_V_per_m2": -4.43, "asymmetry": 0.0, "isotope": "105Pd", "quadrupole_coupling_size_MHz": 70.7, "highest_NQR_line_MHz": 21.2}, "Pd2": {"Vzz_1e21_V_per_m2": -7.38, "asymmetry": 0.41, "isotope": "105Pd", "quadrupole_coupling_size_MHz": 118, "highest_NQR_line_MHz": 34.3}, "Pt": {"Vzz_1e21_V_per_m2": -22.8, "asymmetry": 0.0, "Vzz_axis": "along c"}}}, "ground_state": {"method": "r²SCAN", "program": "our DFT code", "energy_above_hull_meV_per_atom": 0, "magnetic_order": "none"}, "notes_on_the_results": {"notes": ["By Löwdin's projections in our DFT code, Pt's d orbitals hold 9.05 electrons, and dxy + dx²−y² − (dxz + dyz)/2 − dz² is +0.16, with z along the axis of Vzz. These counts move charge from anions to cations, so they compare only between sites with like neighbours, and to about 0.03 electron. A positive imbalance makes Vzz more positive, but uneven p orbitals, which aren't counted, often outweigh it.", "The gradient at Pd1, Pd2 and Pt is what is left of large parts that cancel. In our repeats of gradients over 0.3 × 10²¹ V/m² that passed our other checks, our DFT code's and VASP's sizes differed by over a quarter at 3 of 36 sites of Pd.", "At Sr1, Sr2, Pd1 and Pd2, a coarser mesh of k-points may change the gradient by up to a quarter, or by 0.04 × 10²¹ V/m² where it is small."]}, "run_times": {"this_property": ["Our DFT code, r²SCAN single point with electric field gradients (12 atoms, 864 k-points): 68 s on 4 vCPUs (Intel Xeon).", "Our DFT code, r²SCAN single point with electric field gradients on a coarser k-mesh as a check (12 atoms, 500 k-points): 1.8 min on 4 vCPUs (Intel Xeon).", "Our DFT code, r²SCAN single point (12 atoms, 500 k-points): 40 s on 4 vCPUs (AMD EPYC).", "Together these used 14 vCPU-minutes."]}}